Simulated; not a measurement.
{"series": "(EtCp)* + O* → cyclo[C(CH2CH2)CHCHCHCH]* + OH* (EtCp is ethylcyclopentadienyl, C7H9), on the clean faces of conductors", "what_changes": "the face", "about": "These values are gathered from the members' own records, and the series may have further members that aren't given here. A pair of members is compared in the methods that have both. The methods disagree on it if two put it in opposite orders, each by more than any stated margin, and it's otherwise too close to tell if one is within that margin. Signs are counted likewise. A percentage is null where the mean size is within the margin. Agreement between methods doesn't show that they're right.", "quantities": [{"quantity": "the reaction's energy, in eV", "methods_and_checks": ["Plane-wave PAW DFT. rev-vdW-DF2 made the structures and vibrations, from starts that learned potentials proposed, and r²SCAN+rVV10, optB88-vdW and RPBE are single points on those structures. optB88-vdW is close kin to rev-vdW-DF2, so their agreement shows little, and RPBE has no dispersion, so it binds large fragments too weakly. A star marks what is adsorbed. Each fragment is alone in its cell on a clean face, where a film that grows is crowded and rough. Energies are electronic, with no zero-point energy unless they say so. Against 9 binding energies of H, O and small molecules on Ru, Rh and Ir, derived from measurements, the mean absolute error was 0.33 eV (29% of the mean size) in rev-vdW-DF2, 0.49 (43%) in r²SCAN+rVV10, 0.33 (29%) in optB88-vdW and 0.29 (25%) in RPBE. In rev-vdW-DF2, all of them were too strong. RPBE's error is mostly that of NH₃ and two alkanes, which it binds too weakly or not at all. In rev-vdW-DF2, 7 differences between them of over 0.2 eV (0.61 on average) were 25% off, and 100% had the right sign. So rev-vdW-DF2 missed our pass mark (0.2 eV and 25%, with differences under 50% off and 85% right in sign). Trends between faces are barely tested. No measured case had a halogen, a precursor or a large ligand, or was on Mo or a compound."], "members": [{"member": "Ir(100)", "rev-vdW-DF2": -0.51, "r²SCAN+rVV10": -0.65, "optB88-vdW": -0.43, "RPBE": -0.17}, {"member": "Mo(110)", "rev-vdW-DF2": 0.55, "r²SCAN+rVV10": 0.5, "optB88-vdW": 0.64, "RPBE": 0.98}, {"member": "Ru(10-11)", "rev-vdW-DF2": 0.28, "r²SCAN+rVV10": 0.22, "optB88-vdW": 0.32, "RPBE": 0.48}], "agreement": {"margin": 0.05, "all methods but RPBE": {"on_each_member's_sign": {"agree": 3, "disagree": 0}, "on_each_pair's_order": {"agree": 3, "disagree": 0}}, "all methods": {"on_each_member's_sign": {"agree": 3, "disagree": 0}, "on_each_pair's_order": {"agree": 3, "disagree": 0}}, "r²SCAN+rVV10 against rev-vdW-DF2": {"on_each_member's_sign": {"agree": 3, "disagree": 0}, "on_each_pair's_order": {"agree": 3, "disagree": 0}, "mean_difference": -0.0833, "mean_absolute_difference_as_percent_of_the_mean_size": 18.7, "mean_absolute_difference_in_changes_between_members_as_percent_of_their_mean_size": 8.5}, "optB88-vdW against rev-vdW-DF2": {"on_each_member's_sign": {"agree": 3, "disagree": 0}, "on_each_pair's_order": {"agree": 3, "disagree": 0}, "mean_difference": 0.07, "mean_absolute_difference_as_percent_of_the_mean_size": 15.7, "mean_absolute_difference_in_changes_between_members_as_percent_of_their_mean_size": 4.7}, "RPBE against rev-vdW-DF2": {"on_each_member's_sign": {"agree": 3, "disagree": 0}, "on_each_pair's_order": {"agree": 3, "disagree": 0}, "mean_difference": 0.323, "mean_absolute_difference_as_percent_of_the_mean_size": 72.4, "mean_absolute_difference_in_changes_between_members_as_percent_of_their_mean_size": 21.7}}}, {"quantity": "the barrier, as the rise from the reactants to the highest of them, the top and the products, in eV", "methods_and_checks": ["Plane-wave PAW DFT. rev-vdW-DF2 made the structures and vibrations, from starts that learned potentials proposed, and r²SCAN+rVV10, optB88-vdW and RPBE are single points on those structures. optB88-vdW is close kin to rev-vdW-DF2, so their agreement shows little, and RPBE has no dispersion, so it binds large fragments too weakly. A star marks what is adsorbed. Each fragment is alone in its cell on a clean face, where a film that grows is crowded and rough. Energies are electronic, with no zero-point energy unless they say so. Against 15 barriers of small molecules on Ru, Rh, Ir and NiAl, derived from measurements (three are those of functionals that match molecular beams, one of them RPBE), the mean absolute error was 0.41 eV (46% of the mean size) in rev-vdW-DF2, 0.50 (55%) in r²SCAN+rVV10, 0.35 (39%) in optB88-vdW and 0.16 (18%) in RPBE. On average rev-vdW-DF2 put the 7 from the gas 0.56 eV (77%) too low, the 5 splittings on the surface 0.29 eV (31%) too low and the 3 recombinations 0.28 eV (22%) too high. In rev-vdW-DF2, 29 differences between them of over 0.2 eV (0.87 on average) were 58% off, and 86% had the right sign. So rev-vdW-DF2 missed our pass mark (0.2 eV and 25%, with differences under 50% off and 85% right in sign). RPBE met it. Trends between faces are barely tested. No measured case had a halogen, a precursor or a large ligand, or was on Mo or a silicide."], "members": [{"member": "Ir(100)", "rev-vdW-DF2": 0.9, "r²SCAN+rVV10": 0.86, "optB88-vdW": 1.01, "RPBE": 1.31}, {"member": "Mo(110)", "rev-vdW-DF2": 1.38, "r²SCAN+rVV10": 1.36, "optB88-vdW": 1.46, "RPBE": 1.76}, {"member": "Ru(10-11)", "rev-vdW-DF2": 1.48, "r²SCAN+rVV10": 1.57, "optB88-vdW": 1.53, "RPBE": 1.69}], "agreement": {"margin": 0.05, "all methods but RPBE": {"on_each_member's_sign": {"agree": 3, "disagree": 0}, "on_each_pair's_order": {"agree": 3, "disagree": 0}}, "all methods": {"on_each_member's_sign": {"agree": 3, "disagree": 0}, "on_each_pair's_order": {"agree": 2, "disagree": 1}}, "r²SCAN+rVV10 against rev-vdW-DF2": {"on_each_member's_sign": {"agree": 3, "disagree": 0}, "on_each_pair's_order": {"agree": 3, "disagree": 0}, "mean_difference": 0.01, "mean_absolute_difference_as_percent_of_the_mean_size": 4.0, "mean_absolute_difference_in_changes_between_members_as_percent_of_their_mean_size": 22.4}, "optB88-vdW against rev-vdW-DF2": {"on_each_member's_sign": {"agree": 3, "disagree": 0}, "on_each_pair's_order": {"agree": 3, "disagree": 0}, "mean_difference": 0.08, "mean_absolute_difference_as_percent_of_the_mean_size": 6.4, "mean_absolute_difference_in_changes_between_members_as_percent_of_their_mean_size": 10.3}, "RPBE against rev-vdW-DF2": {"on_each_member's_sign": {"agree": 3, "disagree": 0}, "on_each_pair's_order": {"agree": 2, "disagree": 1}, "mean_difference": 0.333, "mean_absolute_difference_as_percent_of_the_mean_size": 26.6, "mean_absolute_difference_in_changes_between_members_as_percent_of_their_mean_size": 34.5}}}]}